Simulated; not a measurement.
{"formula": "LaMg6Ag4", "space_group": "P-6m2", "property": "electric field gradients and quadrupole couplings", "method": {"name": "r²SCAN", "program": "dft", "known_error": "In our tests on 74 crystals, 83 quadrupole couplings of various elements lay typically 10% from the measured ones, and within 25% four times in five, though small ones can be far off."}, "notes": ["The gradients are for atoms at rest. Vzz is the tensor's principal value of largest size. A coupling is the size of eQVzz/h, for the isotope's tabulated quadrupole moment Q (Stone, IAEA, INDC(NDS)-0833, 2021). A site's number counts its element's sites in the structure's order."], "caution": "Some of these results are doubtful; see the notes after them.", "structure": {"cell": {"a": 7.919, "c": 4.375}, "sites": [["La", "1a", 0, 0, 0], ["Mg", "3j", 0.5331, 0.4669, 0], ["Mg", "3k", 0.2016, 0.7984, 0.5], ["Ag", "1c", "1/3", "2/3", 0], ["Ag", "3k", 0.7972, 0.2028, 0.5]], "relaxed_in": "r²SCAN", "starting_structure": "a calculated one from the Alexandria database"}, "values": {"sites": {"La": {"Vzz_1e21_V_per_m2": -6.28, "asymmetry": 0.0, "Vzz_axis": "along c", "isotope": "139La", "quadrupole_coupling_size_MHz": 31.3, "highest_NQR_line_MHz": 6.7}, "Mg1": {"Vzz_1e21_V_per_m2": -0.13, "asymmetry": 0.31, "isotope": "25Mg", "quadrupole_coupling_size_MHz": 0.623, "highest_NQR_line_MHz": 0.184}, "Mg2": {"Vzz_1e21_V_per_m2": -0.62, "asymmetry": 0.61, "isotope": "25Mg", "quadrupole_coupling_size_MHz": 2.99, "highest_NQR_line_MHz": 0.844}, "Ag1": {"Vzz_1e21_V_per_m2": -1.68, "asymmetry": 0.0}, "Ag2": {"Vzz_1e21_V_per_m2": -3.95, "asymmetry": 0.08}}}, "ground_state": {"method": "r²SCAN", "program": "dft", "energy_above_hull_meV_per_atom": 21, "magnetic_order": "none"}, "notes_on_the_results": {"notes": ["At Mg1, Mg2, Ag1 and Ag2, a coarser mesh of k-points may change the gradient by up to a quarter, or by 0.04 × 10²¹ V/m² where it is small."]}, "run_times": {"this_property": ["r²SCAN single point with electric field gradients (11 atoms, 960 k-points): 18 s on 16 vCPUs (AMD EPYC).", "r²SCAN single point with electric field gradients (11 atoms, 539 k-points): 30 s on 4 vCPUs (AMD EPYC).", "Together these used 6.8 vCPU-minutes."]}}